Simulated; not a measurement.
{"conductor": "Ru (hcp)", "boundary": "(11-24)[1-100] symmetric tilt boundary", "disorientation_deg": 76, "guest": "N", "series": ["The resistance that guests add to the (11-24)[1-100] symmetric tilt boundary of Ru (hcp)", "The resistance that N adds to conductors' grain boundaries"], "method": "Landauer transmission at zero bias between two semi-infinite perfect crystals, from plane-wave PAW DFT in our DFT code, in r²SCAN, PBEsol and LAK (the meta-GGA of Lebeda, Aschebrock and Kümmel), all on one structure. The junction's potential comes from a slab of 119 atoms, with about 15 Å or more of each crystal, k-points that span 38 Å or more, a Gaussian smearing of 0.1 eV and no search for lower electronic states. Each crystal's potential comes from a bulk run of its own. The plane waves fade out smoothly around 510 eV in r²SCAN, 480 eV in PBEsol and 570 eV in LAK. The conductance per area, G, is averaged over the electrons' energies at 300 K, with the atoms at rest, and is summed over 699 inequivalent k-points in r²SCAN, which the program refined. With G₁ and G₂ the perfect crystals' ballistic conductances, the specific resistance is 1/G − (1/G₁ + 1/G₂)/2, a formula that takes the arriving electrons' directions to be randomised. 1 fΩ m² is 10⁻¹⁵ Ω m². Those sizes and methods are of the cell with 3.1 guests per nm². The clean boundary has the same cutoffs, in its own repeat.", "structure_found_by": "The clean boundary is flat, ordered and at 0 K. 1,062 trials on interatomic potentials, ranked by the learned potential PET-MAD, proposed its forms. r²SCAN relaxed the best in a periodic bicrystal, whose boundaries are about 13 Å apart, and this is the lowest that ended soundly, or the simplest that ties with it. It was then set between two perfect crystals at r²SCAN's lattice, which were held at the offset of that bicrystal's grains, and r²SCAN relaxed the 20 Å between them again, in a slab with about 7 Å or more of each. At 1.55 guests per nm², a learned potential proposed the guest's sites, r²SCAN relaxed 6 of them, and the lowest sound one was taken. Each denser cell starts from that site in a smaller repeat, with no new search, so it needn't be the lowest form at its coverage, and whether it would form wasn't calculated. Every cell was relaxed as a bicrystal with guests at one of its two boundaries, whose grains could part and slide, and then between perfect crystals as the clean one was. The guests are an ordered array, and not a random one. The dilute guest had no moment over 0.1 μB, so no cell has spin.", "tests": "On 15 ordered grain boundaries in 11 conductors, 25 Å of each crystal in the slab changed the resistance by at most 0.5%. Relaxing a region about 10 Å thicker around each of those boundaries changed its resistance by at most 2%. As a second code, SIESTA with TBtrans repeated 200 of our smaller ordered boundaries in PBEsol, on the same structures and by the same formula. Of those, 95 had a guest, and 183 were drawn at random. It gave no result on 2 more. Our DFT code's whole resistance differed from SIESTA's by a median 1.3%, and by at most 20%. In seven null tests, in which the guest was the host's own atom in a shaken supercell, the resistance came within 1.5% of the clean boundary's, and our margin for a real change is twice that. Without the refined run, what the guests add in the main method moved by a median 0.2% of the clean boundary's resistance, and by at most 3%, in 51 cells of 19 cases. A null test at copper's coherent twin was then 3.6% off, so without that run the margin is 7% at a boundary that reflects under a tenth.", "lab_check": "We found no usable measurement of what a known amount of an impurity adds to a boundary's resistance. On elemental metals' clean boundaries this method missed its lab check, as in earlier studies, since real polycrystals resisted up to several times as much.", "the_dilute_site": {"about": "In r²SCAN, PBEsol and RPBE, on r²SCAN's structures, scaled to each method's lattice, at a fixed length and at 0 K. A negative energy favours the boundary over the guest's lowest site in the bulk. In 20 tests, twice the area moved such an energy by about 0.04 eV on average (3 to 6% of the mean size), and by 0.2 eV at most. The lab check above isn't of these energies.", "sort": "an added atom", "distance_from_the_boundary's_plane_A": 0.0, "segregation_energy_eV": {"r²SCAN": -1.81, "PBEsol": -1.83, "RPBE": -1.67}}, "by_coverage": [{"guests_per_nm2": 1.55, "guests'_spacing_along_their_rows_and_between_those_A": [8.3, 7.7], "doubts": ["Some of these results are doubtful; see the notes after them."], "results": {"r²SCAN": {"specific_resistance_fOhm_m2": 0.649, "conductance_per_fOhm_m2": 0.8226, "perfect_crystal's_ballistic_conductance_per_fOhm_m2": 1.76, "percent_of_channels_reflected": 53.4, "program's_estimate_of_the_k_sum's_error_in_the_conductance_percent": 1.0}, "PBEsol": {"specific_resistance_fOhm_m2": 0.65, "conductance_per_fOhm_m2": 0.82, "perfect_crystal's_ballistic_conductance_per_fOhm_m2": 1.76, "percent_of_channels_reflected": 53.3, "program's_estimate_of_the_k_sum's_error_in_the_conductance_percent": 1.0}, "LAK": {"specific_resistance_fOhm_m2": 0.657, "conductance_per_fOhm_m2": 0.8182, "perfect_crystal's_ballistic_conductance_per_fOhm_m2": 1.77, "percent_of_channels_reflected": 53.7, "program's_estimate_of_the_k_sum's_error_in_the_conductance_percent": 1.0}}, "clean_boundary's_specific_resistance_fOhm_m2": {"r²SCAN": 0.743, "PBEsol": 0.741, "LAK": 0.749}, "added_resistance_fOhm_m2": {"r²SCAN": -0.094, "PBEsol": -0.091, "LAK": -0.092}, "added_as_percent_of_the_clean": {"r²SCAN": -13, "PBEsol": -12, "LAK": -12}, "agreement": "All 3 methods with a value have it lower the resistance, by 12% to 13%.", "in_r²SCAN": {"guest's_neighbours_within_1.25_times_its_shortest_bonds_A": {"Ru": [1.9, 2.02, 2.02, 2.11, 2.11]}, "widening_over_the_clean_boundary_A": 0.07, "grains'_slide_from_the_start_A": 0.02, "largest_change_in_a_distance_under_3.5_A_from_the_start_A": 0.01, "guest's_Bader_charge_e": -1.02}, "notes_on_the_results": {"doubts": ["In r²SCAN and PBEsol and LAK this cell or the clean one lacks the second, refined self-consistent run, so their difference is less sure.", "In the transmission's longer slab r²SCAN leaves a force of 0.18 eV/Å on a relaxed atom."]}}, {"guests_per_nm2": 3.1, "guests'_spacing_along_their_rows_and_between_those_A": [4.7, 6.9], "doubts": ["Some of these results are doubtful; see the notes after them."], "results": {"r²SCAN": {"specific_resistance_fOhm_m2": 0.602, "conductance_per_fOhm_m2": 0.8548, "perfect_crystal's_ballistic_conductance_per_fOhm_m2": 1.76, "percent_of_channels_reflected": 51.5, "program's_estimate_of_the_k_sum's_error_in_the_conductance_percent": 0.9}, "PBEsol": {"specific_resistance_fOhm_m2": 0.6, "conductance_per_fOhm_m2": 0.8542, "perfect_crystal's_ballistic_conductance_per_fOhm_m2": 1.75, "percent_of_channels_reflected": 51.2, "program's_estimate_of_the_k_sum's_error_in_the_conductance_percent": 1.0}, "LAK": {"specific_resistance_fOhm_m2": 0.611, "conductance_per_fOhm_m2": 0.8494, "perfect_crystal's_ballistic_conductance_per_fOhm_m2": 1.77, "percent_of_channels_reflected": 51.9, "program's_estimate_of_the_k_sum's_error_in_the_conductance_percent": 0.8}}, "clean_boundary's_specific_resistance_fOhm_m2": {"r²SCAN": 0.743, "PBEsol": 0.741, "LAK": 0.749}, "added_resistance_fOhm_m2": {"r²SCAN": -0.14, "PBEsol": -0.142, "LAK": -0.137}, "added_as_percent_of_the_clean": {"r²SCAN": -19, "PBEsol": -19, "LAK": -18}, "agreement": "All 3 methods with a value have it lower the resistance, by 18% to 19%.", "in_r²SCAN": {"guest's_neighbours_within_1.25_times_its_shortest_bonds_A": {"Ru": [1.9, 2.03, 2.03, 2.12, 2.12]}, "widening_over_the_clean_boundary_A": 0.13, "grains'_slide_from_the_start_A": 0.01, "largest_change_in_a_distance_under_3.5_A_from_the_start_A": 0.09, "guest's_Bader_charge_e": -1.01}, "notes_on_the_results": {"doubts": ["In r²SCAN and PBEsol and LAK this cell or the clean one lacks the second, refined self-consistent run, so their difference is less sure.", "In the transmission's longer slab r²SCAN leaves a force of 0.19 eV/Å on a relaxed atom."]}}], "the_boundary": {"about": "In r²SCAN, for the clean boundary in the periodic bicrystal. A bond joins atoms within 3.24 Å. An atom is disturbed if its neighbours lie, as a root mean square, over a tenth of the shortest bond from their places in either grain.", "lattice_constants_A": [2.704, 2.704, 4.262], "energy_J_m2": 1.985, "excess_volume_A3_per_A2": 0.33, "repeat's_area_A2": 32.3, "the_boundary's_plane_is": "a mirror", "disturbed_atoms_per_nm2": 31.0, "net_bonds_missing_per_nm2": 18.6, "shortest_distances_A": {"bicrystal": {"Ru–Ru": 2.32}, "bulk": {"Ru–Ru": 2.64}}}, "structure_at_3.1_guests_per_nm2": {"guest's_place_among_the_atoms_between_counted_from_0": 23, "repeat_in_the_plane_A": [[4.6836, 0.0, 0.0], [0.0, 6.8859, 0.0]], "lower_crystal": {"fills_the_heights_below_A": 3.092, "vectors_A": [[4.6836, 0.0, 0.0], [0.0, 6.8859, 0.0], [-2.3418, 1.0619, 0.8369]], "atoms_A": [["Ru", 0.394, 5.954, 4.348], ["Ru", 1.955, 4.635, 6.022]]}, "atoms_between_A": [["Ru", 4.295, 1.435, 3.521], ["Ru", 2.738, 4.88, 3.518], ["Ru", 1.955, 2.501, 4.353], ["Ru", 0.394, 5.947, 4.345], ["Ru", 4.298, 3.57, 5.184], ["Ru", 2.736, 0.125, 5.187], ["Ru", 1.956, 4.629, 6.022], ["Ru", 0.393, 1.182, 6.017], ["Ru", 2.735, 2.245, 6.862], ["Ru", 4.297, 5.684, 6.863], ["Ru", 1.954, 6.75, 7.683], ["Ru", 0.384, 3.315, 7.698], ["Ru", 4.298, 0.939, 8.516], ["Ru", 2.734, 4.36, 8.562], ["Ru", 0.436, 5.412, 9.334], ["Ru", 1.925, 1.993, 9.346], ["Ru", 2.703, 6.513, 10.187], ["Ru", 4.332, 3.037, 10.272], ["Ru", 0.409, 0.691, 11.067], ["Ru", 1.915, 4.088, 11.13], ["Ru", 4.281, 5.198, 11.752], ["Ru", 2.751, 1.678, 11.754], ["Ru", 1.829, 6.343, 12.948], ["N", 2.633, 4.624, 12.949], ["Ru", 0.393, 2.615, 12.949], ["Ru", 2.752, 1.676, 14.143], ["Ru", 4.281, 5.195, 14.146], ["Ru", 1.915, 4.087, 14.767], ["Ru", 0.409, 0.69, 14.83], ["Ru", 4.333, 3.034, 15.625], ["Ru", 2.704, 6.512, 15.71], ["Ru", 1.925, 1.992, 16.551], ["Ru", 0.436, 5.41, 16.563], ["Ru", 2.734, 4.358, 17.335], ["Ru", 4.298, 0.936, 17.381], ["Ru", 0.384, 3.313, 18.199], ["Ru", 1.955, 6.748, 18.214], ["Ru", 4.297, 5.682, 19.034], ["Ru", 2.736, 2.243, 19.035], ["Ru", 0.393, 1.18, 19.881], ["Ru", 1.956, 4.627, 19.875], ["Ru", 2.736, 0.122, 20.71], ["Ru", 4.298, 3.568, 20.713], ["Ru", 0.394, 5.945, 21.552], ["Ru", 1.955, 2.498, 21.545], ["Ru", 2.738, 4.877, 22.379], ["Ru", 4.296, 1.432, 22.376]], "upper_crystal": {"fills_the_heights_above_A": 22.805, "vectors_A": [[-4.6836, 0.0, 0.0], [0.0, -6.8859, 0.0], [2.3418, -1.0619, 0.8369]], "atoms_A": [["Ru", 1.956, 4.633, 19.875], ["Ru", 0.394, 5.952, 21.549]]}}, "run_times": ["r²SCAN relaxation between two leads, in our DFT code (78 atoms): 11 s on one H200.", "r²SCAN relaxation of a bicrystal and its third vector, in our DFT code, 2 runs (120 to 121 atoms): 70 to 419 s each on 32 vCPUs (AMD EPYC 9755, Intel Xeon).", "r²SCAN relaxation between two leads, in our DFT code, 2 runs (79 to 157 atoms): 326 to 1,053 s each on 32 vCPUs (AMD EPYC 9755, Intel Xeon).", "r²SCAN transmission in our DFT code, 2 runs (118 to 237 atoms): 1,168 to 8,204 s each on 32 vCPUs (Intel Xeon).", "PBEsol transmission in our DFT code, 2 runs (118 to 237 atoms): 964 to 6,646 s each on 32 vCPUs (Intel Xeon).", "LAK transmission in our DFT code, in which at least one calculation stopped for want of memory (237 atoms): 1,170 s on 32 vCPUs (AMD EPYC 9755).", "LAK transmission in our DFT code, 2 runs (119 to 237 atoms): 162 to 399 s each on one H100.", "LAK transmission in our DFT code (118 atoms): 1,221 s on 32 vCPUs (Intel Xeon).", "r²SCAN relaxation of a bicrystal and its third vector, in our DFT code, 2 runs (60 to 61 atoms): 100 to 155 s each on 16 vCPUs (AMD EPYC 9755, Intel Xeon).", "r²SCAN transmission in our DFT code (119 atoms): 129 s on one H100.", "PBEsol transmission in our DFT code (119 atoms): 116 s on one H100."]}